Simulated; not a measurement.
{"formula": "La2RhPt6B", "space_group": "R-3m", "property": "relaxed structure and formation energy", "method": {"name": "r²SCAN", "program": "our DFT code", "known_error": "On alloys and other crystals with few anions or none in our tests, it missed measured formation enthalpies by 0.05 eV per atom and volumes by 1.5% on average. Its competing phases and elements may have used any of our builds. Put on one zero, their energies agreed within 0.13 meV per atom in nine of ten, but about one magnetic run in fifty ended in another state."}, "notes": ["A learned potential took the relaxation's first steps, and DFT finished it. No distortion of lower symmetry was looked for, except any that an order of spins or orbitals brings, so the crystal may be unstable against one.", "The values with spin–orbit coupling rest on a further run, with no atom moved. All the others leave it out. In our tests on six compounds, our DFT code and VASP differed by 0.01 eV per atom on average in the coupling's effect on the formation energy.", "The hull is built from a list of measured and predicted phases of these elements, in the same method. Most of those were relaxed by a learned potential and then loosely by DFT, which in a few left the potential's cell as it was.", "In our tests the cohesive energies of 22 transition metals missed by 0.4 eV per atom on average, and a compound carries its elements' errors in proportion.", "The states at the Fermi level are averaged over about 0.1 eV.", "The formation energy is relative to double hcp La, fcc Rh, fcc Pt and α-rhombohedral B.", "Our list of phases has no other structure of this formula, so none was compared."], "values": {"formation_energy_eV_per_atom": -0.831, "energy_above_hull_meV_per_atom": 92, "cohesive_energy_eV_per_atom": 6.19, "band_gap_eV": 0.0, "states_at_fermi_level_per_eV_per_atom": 0.6, "unenhanced_sommerfeld_coefficient_mJ_per_K2_per_mol_of_atoms": 1.42, "density_g_per_cm3": 13.99, "volume_Å3_per_atom": 18.55, "magnetic_order": "none", "formation_energy_with_spin_orbit_eV_per_atom": -0.801, "band_gap_with_spin_orbit_eV": 0.0, "states_at_fermi_level_with_spin_orbit_per_eV_per_atom": 0.62, "dimensions_of_bonding": 3, "is_polar": false, "nearest_neighbours_Å": {"Pt–B": 2.09, "Rh–Pt": 2.66, "La–Pt": 3.1}, "neighbours": {"La": "9 Pt (6 at 3.10 and 3 at 3.48 Å), 3 Rh at 3.37 Å and 3 La at 3.70 Å", "Rh": "6 Pt at 2.66 Å and 6 La at 3.37 Å [icosahedron]", "Pt": "1 B at 2.09 Å, 1 Rh at 2.66 Å, 6 Pt (2 at 2.69, 2 at 2.95 and 2 at 2.97 Å) and 3 La (2 at 3.10 and 1 at 3.48 Å)", "B": "6 Pt at 2.09 Å [BPt₆ octahedron]"}, "lowest_mixture_of_other_formulas": [{"formula": "La2Pt8B", "space_group": "Amm2", "share_of_atoms": 0.367, "formation_energy_eV_per_atom": -0.911, "structure_is_by_analogy": true}, {"formula": "La2Pt7", "space_group": "R-3m", "share_of_atoms": 0.294, "formation_energy_eV_per_atom": -0.962, "structure_is_by_analogy": true}, {"formula": "La2Rh9B6", "space_group": "P6/mmm", "share_of_atoms": 0.189, "formation_energy_eV_per_atom": -0.709, "structure_is_from": "the Materials Project"}, {"formula": "La7Pt16", "space_group": "I-42m", "share_of_atoms": 0.15, "formation_energy_eV_per_atom": -1.148, "structure_is_by_analogy": true}], "energy_above_that_mixture_meV_per_atom": 92}, "structure": {"cell": {"a": 5.634, "c": 20.239}, "sites": [["La", "6c", 0, 0, 0.2899], ["Rh", "3a", 0, 0, 0], ["Pt", "18h", 0.1589, 0.8411, 0.1067], ["B", "3b", 0, 0, 0.5]], "relaxed_in": "r²SCAN", "before_relaxation": {"source": "a calculated one from the Alexandria database", "space_group": "R-3m", "cell": {"a": 5.668, "c": 20.431}, "sites": [["La", "6c", 0, 0, 0.2899], ["Rh", "3a", 0, 0, 0], ["Pt", "18h", 0.1592, 0.8408, 0.1065], ["B", "3b", 0, 0, 0.5]]}}, "notes_on_the_results": {"notes": ["No lower state came from starting with parallel or opposed spins."]}, "run_times": {"relaxation_and_ground_state": ["The learned potential PET-MAD, first guess at the structure, which DFT may not use (10 atoms): 13 s on 4 vCPUs (Intel Xeon).", "Our DFT code, r²SCAN single point, 7 runs (10 atoms): from 6 s (196 k-points, light settings) to 22 s (196 k-points, spin-polarised, light settings) on 4 vCPUs (Intel Xeon), summing to 99 s.", "Our DFT code, r²SCAN single point, 3 runs (20 atoms, spin-polarised, light settings): from 21 s (98 k-points) to 31 s (100 k-points) on 16 vCPUs (Intel Xeon), summing to 75 s.", "Our DFT code, r²SCAN relaxation (10 atoms, 245 k-points, 6 steps): 10 s on 16 vCPUs (Intel Xeon).", "Our DFT code, r²SCAN single point with band energies (10 atoms, 245 k-points, bands at 154 k-points): 13 s on 16 vCPUs (Intel Xeon).", "Our DFT code, r²SCAN single point with density of states (10 atoms, 108 k-points, 864-point k-mesh for the density of states): 27 s on 4 vCPUs (Intel Xeon).", "Our DFT code, r²SCAN+SOC single point with density of states (10 atoms, 108 k-points, 864-point k-mesh for the density of states): 31 s on 16 vCPUs (Intel Xeon).", "Together these used 44 vCPU-minutes."]}}